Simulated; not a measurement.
{"property": "adsorption energy", "adsorbate": "PtMe2(cod)", "adsorbate_name": "(1,5-cyclooctadiene)dimethylplatinum", "adsorbate_formula": "C10H18Pt", "surface": "α-cristobalite SiO₂(101) with 4.9 single silanols per nm²", "series": ["Adsorption of PtMe2(cod) on the metals, nitrides and oxides that meet in selective deposition, changing the surface"], "definition": "The energy of the slab with one adsorbate, less those of the relaxed clean slab and the free adsorbate, so that a negative one means binding. It has no zero-point, thermal or spin–orbit term.", "method": "Plane-wave PAW DFT, with a dipole correction and Gaussian smearing of 0.01 eV, extrapolated to none. r²SCAN+rVV10 relaxed the slabs at a cutoff of 570 eV with the Γ point. rev-vdW-DF2, RPBE-D3, HSE06-D3 and ωB97M-V are self-consistent single points on those structures, at 510 eV (570 for ωB97M-V). D3 is the dftd3 library's, with zero damping for RPBE and Becke–Johnson damping for HSE06. The free adsorbate is in a box, at Γ, relaxed from a conformer that the learned potential OrbMol chose. The DFT code's cutoffs are the middle of a smooth edge, and its single points have its search for lower electronic states. The slab's runs have no spin, and that with the adsorbate was tested for a magnetic state.", "slab": "The slab was cut from the bulk crystal, with two sheets of tetrahedra. Its lowest layers are held at the bulk's places, and their cut bonds are capped with H. Its top was annealed with the learned potential PET-MAD-S 1.6, and r²SCAN+rVV10 then chose among several forms. Its cell has 64 O, 32 Si and 16 H, and one adsorbate on one side, which is 0.61 per nm².", "search": "The learned potential PET-MAD with D3 and another learned potential proposed poses from 240 starts and 48 further moves. DFT took a few steps in 14 trials, and went on to relax 4. The search was for the whole molecule, and didn't look for its reactions, whose products may lie much lower. A further search with PET-MAD, from 80 more starts, let the molecule's ligands slip on its metal, and DFT's trials include its best whole poses. Starts were put in contact, so a barrier may lie between the gas and a structure here.", "known_errors": "Against 14 measured energies of small molecules on hydroxylated silica, r²SCAN+rVV10 failed our check. It missed them by 0.51 eV on average (95% of their mean), mostly binding too strongly, and changes between like cases by 0.30 eV (326%). The other methods' errors in the energies were 83% in rev-vdW-DF2, 78% in RPBE-D3, 101% in HSE06-D3 and 93% in ωB97M-V. All but one of those cases set a powder against the best site of a small patch of glass, which has deep hollows and strained Si. They leave out additions across a Si–O bond, by a rule made after the first results. On quartz, the one crystal, r²SCAN+rVV10's error was 5%. None of those adsorbates had Pt. In 76 adsorptions of molecules on silicon and, less often, its oxide and nitride, mostly weak ones, the mean differences from our values corrected to CCSD(T) were 8% (0.05 eV) for r²SCAN+rVV10, 10% for rev-vdW-DF2, 12% for ωB97M-V, 15% for RPBE-D3 and 17% for HSE06-D3. In 70 random cases, two searches that were at least as thorough as this one differed by over 0.05 eV in five (by up to 1.2 eV, or about 50%), and in a sixth only one of them found a minimum with the molecule whole. So a lower structure is missed in a few per cent or more. In 25 cases, 1.3 to 2 times the area moved the energy by 0.02 eV on average (1%), and 0.19 at most. In 27 cases on nine crystalline faces, a slab half as thick again moved it by 0.01 eV on average (1%) and 0.08 at most, but on rutile TiO₂(110) the thickness moved it by up to 0.3 eV (12%).", "adsorption_energy_eV": {"r²SCAN+rVV10": -0.95, "rev-vdW-DF2": -0.82, "RPBE-D3": -0.86, "HSE06-D3": -1.01, "ωB97M-V": -0.97}, "agreement": "The 5 functionals agree on the sign. They span 0.19 eV, or 20% of r²SCAN+rVV10's value.", "log10_of_the_desorption_rate_per_s": {"about": "Only an estimate, which takes the binding energy for the barrier. Its prefactor of 1e16 per second is assumed, and could be off by two or three powers of ten. Each 0.1 eV of error in the energy is about another, and r²SCAN+rVV10 mostly binds too strongly, so the true rate is probably higher, and may lie outside the range. A reaction may come first.", "150 °C": {"r²SCAN+rVV10": 5, "range_over_the_functionals": [4, 6]}, "300 °C": {"r²SCAN+rVV10": 8, "range_over_the_functionals": [7, 9]}}, "in_r²SCAN+rVV10": {"geometry": {"about": "A bond here is a distance within 0.4 Å of the sum of two covalent radii, or 0.3 Å with H, and a partial one within about 0.7 Å.", "binding": "Its Pt is near enough to the surface's H for a long or partial bond.", "bonds_to_the_surface": {"adsorbate Pt (which had bonds to 6 C) to surface H (which had bonds to 1 O)": {"ang": [2.27], "bond_index_ICOBI": [0.08]}}, "height_of_its_lowest_C_over_the_outermost_O_ang": 1.41, "its_most_changed_bonds_free_and_adsorbed_ang": {"Pt–C": [[2.234, 2.274], [2.206, 2.227], [2.206, 2.226], [2.057, 2.063]]}, "largest_move_in_the_slab_but_for_H_ang": {"O": 0.32}, "shortest_distance_to_its_periodic_images_ang": 6.57}, "parts_of_the_energy_eV": {"straining_the_slab": 0.2, "straining_the_adsorbate": 0.03, "joining_the_two_in_those_shapes": -1.18}, "rVV10's_term_within_the_whole_eV": -0.45, "bader_charges_e": {"net_on_the_adsorbate's_atoms": 0.09, "at_its_closest_bonds_before_and_after": {"adsorbate Pt (which had bonds to 6 C)": [0.43, 0.38], "surface H (which had bonds to 1 O)": [0.62, 0.6]}}, "dipole_of_the_free_adsorbate_debye": 3.38, "shift_of_the_vacuum_level_on_adsorption_eV": -0.65, "other_relaxed_structures": [{"binding": "Its Pt is near enough to the surface's H for a long or partial bond.", "closest_bonds": ["adsorbate Pt (which had bonds to 6 C) to surface H (which had bonds to 1 O), 2.28 Å"], "energy_from_the_same_zero_eV": -0.9}], "structure": {"about": "In Å, from the slab's nearest atom, with z along the outward normal.", "cell_ang": [[12.857, 0.0, 0.0], [-2.052, 12.692, 0.0], [0.0, 0.0, 29.0]], "adsorbate": ["Pt 3.60 -1.16 2.04", "C 2.65 -2.90 2.57", "H 2.01 -3.33 1.79", "H 3.35 -3.68 2.90", "H 1.99 -2.65 3.41", "C 1.81 -0.51 1.24", "H 1.21 -1.34 0.84", "H 1.99 0.23 0.46", "H 1.23 -0.04 2.04", "C 5.92 -0.19 3.86", "C 5.02 1.02 3.54", "C 4.31 0.95 2.22", "C 4.83 0.47 1.04", "C 6.26 0.02 0.86", "C 6.46 -1.49 1.05", "C 5.62 -2.09 2.15", "C 5.35 -1.51 3.38", "H 6.06 -0.25 4.94", "H 6.92 -0.06 3.44", "H 4.27 1.11 4.33", "H 5.62 1.95 3.59", "H 3.39 1.53 2.16", "H 4.28 0.68 0.13", "H 6.91 0.58 1.54", "H 6.59 0.30 -0.14", "H 7.52 -1.71 1.23", "H 6.20 -2.00 0.12", "H 5.43 -3.15 2.04", "H 4.94 -2.16 4.15"], "nearest_atoms_of_the_slab": ["H 0.00 0.00 0.00", "H 3.40 -2.50 0.23", "H 0.75 -3.20 -0.48", "O 4.77 -1.09 -1.90", "O 9.12 0.10 -0.90", "O 5.93 1.26 -2.51", "O 3.33 -2.98 -0.63", "O 7.30 -0.92 -2.57", "O -0.66 0.48 -0.52", "O -0.14 -3.18 -0.84", "O 5.24 3.21 -0.84", "Si 5.83 -0.31 -2.86", "O 1.03 2.08 -1.88", "O 2.18 -1.26 -2.32", "H 6.13 3.45 -0.55", "O 3.54 2.22 -2.60", "Si 5.08 2.62 -2.34", "Si 8.86 -0.55 -2.37", "H 8.91 2.63 -0.43", "Si -0.26 1.10 -1.96", "Si 3.52 -2.12 -2.00", "O 5.89 -4.41 -2.33", "H 10.04 0.08 -0.59", "H 3.44 -5.36 -0.72", "O 8.49 -4.21 -1.89", "O 8.54 3.51 -0.57"]}}, "orbital_levels_from_the_vacuum_eV": {"about": "A thin slab's edges differ from a thick crystal's, and may be those of either face. An empty level within 1.2 eV of the vacuum is left out.", "r²SCAN+rVV10": {"clean_slab_over_the_whole_zone": {"highest_filled": -8.31, "lowest_empty": -1.59}, "free_adsorbate": {"highest_filled": -5.32, "lowest_empty": -1.53}, "with_the_adsorbate_on_the_mesh": {"highest_filled": -5.79, "lowest_empty": -1.82, "shares_of_those_on_the_adsorbate": [0.91, 0.89]}}, "HSE06": {"clean_slab_over_the_whole_zone": {"highest_filled": -9.17, "lowest_empty": -1.4}, "free_adsorbate": {"highest_filled": -5.87, "lowest_empty": -1.26}, "with_the_adsorbate_on_the_mesh": {"highest_filled": -6.32, "lowest_empty": -1.52, "shares_of_those_on_the_adsorbate": [0.91, 0.89]}}}, "runs_below": "They are those on the slab with its adsorbate, and any that ran out of memory. The references' had like inputs, and are left out with their warnings. The first steps were stopped after six on purpose, which the DFT code can call a failure.", "run_times": ["relaxations with a learned potential, and not DFT (141 atoms): 59 s on one shared H100.", "search for poses with the learned potential PET-MAD-S 1.6.0 and D3, 2 runs (141 atoms): 1,369 to 1,637 s each on 16 vCPUs (Intel Xeon).", "r²SCAN+rVV10 first steps from several poses in the DFT code, 4 runs (141 atoms): 238 to 609 s each on 8 vCPUs (AMD EPYC).", "r²SCAN+rVV10 relaxation, 4 runs (141 atoms): 240 to 571 s each on 8 vCPUs (AMD EPYC).", "run in the DFT code that needed more memory: 240 s on 8 vCPUs (AMD EPYC).", "r²SCAN+rVV10 single point (141 atoms): 230 s on 16 vCPUs (AMD EPYC).", "r²SCAN+rVV10 single point (141 atoms): 161 s on 8 vCPUs (AMD EPYC).", "rev-vdW-DF2 and RPBE single points (141 atoms): 77 s on 8 vCPUs (AMD EPYC).", "HSE06 single point (141 atoms): 15 s on one H200.", "ωB97M-V single point (141 atoms): 22 s on one H200."]}